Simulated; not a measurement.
{"material": "Au(001) on RuB₂(110) (ruthenium diboride structure)", "family": "metal films on borides", "design": {"metal": "Au(001)", "substrate": "RuB2(110)"}, "interface": "Au(001) on RuB₂(110) (ruthenium diboride structure)", "metal_structure": "fcc", "model": "A clean film on a clean face, at 0 K. It is strained to a common cell with at least six of its atoms to a layer, and never to a smaller one or a multiple of that, even where the two lattices match, so it usually meets the face at many different sites. The work of adhesion is the work to part them, or twice the metal's surface energy if that is less. The contact angle follows from it by the Young–Dupré equation.", "method": "r²SCAN+rVV10 with PAW at 450 eV, in the DFT code. The learned potential PET-MAD searched for the face's reconstruction and the film's placing, and DFT relaxed the lowest that it found, with the ceramic's lower half held and the film's outer layers rigid. There is no dipole correction. Each material's crystal and surface energy, and an insulator's band edges, were calculated once beforehand, and aren't among this design's timed runs.", "check_against_measurements": {"summary": "The work of adhesion was compared with published wetting, mostly read at second hand (Samsonov 1973, Passerone 2006 and 2007, and others). Nearly all is of liquid drops, whose works were divided by 0.78, the median ratio of the liquids' measured tensions to the calculated surface energies. On 18 pairs, changes were 1.21 J/m² off, against 1.36 for predicting none. All 18 were calculated to wet fully, though 13 were measured at over 90°, perhaps on oxidised faces. Each value is then twice the metal's surface energy, whatever the substrate. With one disputed pair, Cu on TiB₂, the method is no better than predicting no change. The height is unchecked. Those pairs are all on TiB₂, ZrB₂ and HfB₂, so the other borides are unchecked, as are films of Sb, Bi and compounds.", "properties": {"work of adhesion": {"bar": "missed, with an error in a change of 1.21 J/m² where at most 0.45 was allowed, and 55% of signs right where 80% were needed", "least_change_taken_as_resolved": "1.3 J/m²"}}}, "work_of_adhesion_J_per_m2": 2.79, "work_to_part_J_per_m2": 2.88, "work_to_part_before_sides_relax_J_per_m2": 3.02, "work_to_part_by_PET_MAD_J_per_m2": 2.36, "given_back_as_sides_relax_J_per_m2": {"film": 0.05, "ceramic": 0.09}, "contact_angle_degrees": 0, "metal_surface_energy_J_per_m2": 1.39, "ceramic_surface_energy_mean_of_both_faces_J_per_m2": 2.53, "first_layer_above_highest_ceramic_atom_angstrom": 1.97, "first_layer_to_nearest_ceramic_atom": {"Au–B": {"least_angstrom": 2.14, "mean_angstrom": 2.3, "film_atoms": 8, "film_atoms_near_the_least": 6, "near_means_within_angstrom": 0.35}, "Au–Ru": {"least_angstrom": 2.79, "mean_angstrom": 2.93, "film_atoms": 8, "film_atoms_near_the_least": 8, "near_means_within_angstrom": 0.35}}, "in_the_top_angstrom_of_a_cell_of_the_bare_face": "4 B and 2 Ru", "area_angstrom2": 65.9, "film_principal_strains": [0.0437, -0.0607], "angle_as_laid_between_film_shortest_in_plane_bond_and_face_shortest_repeat_degrees": 0.0, "k_mesh": [5, 2, 1], "crystals": ["RuB₂ is indexed in Pmmn, with a = 2.862 Å, b = 4.634 Å, c = 4.035 Å, as DFT relaxed it. It started from the Crystallography Open Database's entry 1510818, which PET-MAD relaxed first."], "structure_relaxed_by_PET_MAD": {"cell_angstrom": [[-5.447, 0.0, 0.0], [0.0, -12.104, 0.0], [0.0, 0.0, 27.462]], "elements": ["B", "B", "B", "B", "B", "B", "Ru", "Ru", "Ru", "Ru", "Ru", "Ru", "B", "B", "B", "B", "B", "B", "B", "B", "B", "B", "B", "B", "Ru", "Ru", "Ru", "Ru", "Ru", "Ru", "B", "B", "B", "B", "B", "B", "B", "B", "B", "B", "B", "B", "Ru", "Ru", "Ru", "Ru", "Ru", "Ru", "B", "B", "B", "B", "B", "B", "B", "B", "B", "B", "B", "B", "Ru", "Ru", "Ru", "Ru", "Ru", "Ru", "B", "B", "B", "B", "B", "B", "Au", "Au", "Au", "Au", "Au", "Au", "Au", "Au", "Au", "Au", "Au", "Au", "Au", "Au", "Au", "Au", "Au", "Au", "Au", "Au", "Au", "Au", "Au", "Au", "Au", "Au", "Au", "Au", "Au", "Au", "Au", "Au"], "positions_angstrom": [[-1.672, -6.628, 5.5], [-1.672, -2.593, 5.5], [-1.672, -10.663, 5.5], [-4.396, -5.475, 5.5], [-4.396, -1.441, 5.5], [-4.396, -9.51, 5.5], [-2.494, -4.648, 5.904], [-2.494, -0.614, 5.904], [-2.494, -8.683, 5.904], [-5.218, -7.455, 5.906], [-5.218, -3.42, 5.906], [-5.218, -11.49, 5.906], [-0.543, -5.476, 6.182], [-0.543, -1.441, 6.182], [-0.543, -9.51, 6.182], [-3.267, -6.627, 6.18], [-3.267, -2.593, 6.18], [-3.267, -10.662, 6.18], [-0.165, -6.604, 7.791], [-0.165, -2.57, 7.791], [-0.165, -10.639, 7.791], [-2.888, -5.5, 7.791], [-2.888, -1.465, 7.791], [-2.888, -9.535, 7.791], [-0.932, -4.644, 8.297], [-0.932, -0.609, 8.297], [-0.932, -8.679, 8.297], [-3.655, -7.46, 8.296], [-3.655, -3.425, 8.296], [-3.655, -11.495, 8.296], [-4.43, -5.498, 8.753], [-4.43, -1.463, 8.753], [-4.43, -9.532, 8.753], [-1.707, -6.607, 8.753], [-1.707, -2.572, 8.753], [-1.707, -10.642, 8.753], [-4.1, -6.603, 10.232], [-4.103, -2.572, 10.225], [-4.102, -10.64, 10.223], [-1.375, -5.501, 10.231], [-1.377, -1.465, 10.222], [-1.379, -9.532, 10.224], [-4.875, -4.65, 10.71], [-4.879, -0.618, 10.697], [-4.876, -8.684, 10.706], [-2.154, -7.457, 10.708], [-2.156, -3.422, 10.703], [-2.159, -11.489, 10.694], [-2.921, -5.495, 11.204], [-2.925, -1.467, 11.18], [-2.928, -9.535, 11.193], [-0.199, -6.612, 11.207], [-0.205, -2.572, 11.194], [-0.204, -10.639, 11.182], [-2.575, -6.61, 12.721], [-2.567, -2.562, 12.725], [-2.578, -10.646, 12.738], [-5.297, -5.499, 12.72], [-5.3, -1.463, 12.736], [-5.291, -9.546, 12.725], [-3.344, -4.635, 13.146], [-3.349, -0.592, 13.081], [-3.351, -8.676, 13.112], [-0.626, -7.473, 13.147], [-0.63, -3.432, 13.112], [-0.63, -11.518, 13.08], [-1.422, -5.486, 13.538], [-1.436, -1.442, 13.578], [-1.428, -9.534, 13.538], [-4.146, -6.623, 13.537], [-4.151, -2.576, 13.537], [-4.162, -10.669, 13.577], [-1.698, -8.918, 15.567], [-1.348, -5.999, 15.638], [-1.685, -3.166, 15.717], [-1.817, -12.434, 15.48], [-4.416, -8.936, 15.716], [-4.072, -6.106, 15.637], [-4.414, -3.185, 15.567], [-4.541, -11.772, 15.481], [-3.023, -10.66, 17.692], [-2.958, -7.588, 17.846], [-2.976, -4.549, 17.82], [-3.052, -1.522, 17.74], [-0.328, -10.578, 17.74], [-0.252, -7.55, 17.82], [-0.235, -4.511, 17.846], [-0.3, -1.44, 17.693], [-1.619, -9.074, 19.912], [-1.619, -6.048, 19.912], [-1.619, -3.022, 19.912], [-1.619, -12.1, 19.912], [-4.342, -9.074, 19.912], [-4.342, -6.048, 19.912], [-4.342, -3.022, 19.912], [-4.342, -12.1, 19.912], [-2.981, -10.587, 21.962], [-2.981, -7.561, 21.962], [-2.981, -4.535, 21.962], [-2.981, -1.509, 21.962], [-0.257, -10.587, 21.962], [-0.257, -7.561, 21.962], [-0.257, -4.535, 21.962], [-0.257, -1.509, 21.962]]}, "structure_relaxed_by_DFT": {"cell_angstrom": [[-5.447, 0.0, 0.0], [0.0, -12.104, 0.0], [0.0, 0.0, 27.462]], "elements": ["B", "B", "B", "B", "B", "B", "Ru", "Ru", "Ru", "Ru", "Ru", "Ru", "B", "B", "B", "B", "B", "B", "B", "B", "B", "B", "B", "B", "Ru", "Ru", "Ru", "Ru", "Ru", "Ru", "B", "B", "B", "B", "B", "B", "B", "B", "B", "B", "B", "B", "Ru", "Ru", "Ru", "Ru", "Ru", "Ru", "B", "B", "B", "B", "B", "B", "B", "B", "B", "B", "B", "B", "Ru", "Ru", "Ru", "Ru", "Ru", "Ru", "B", "B", "B", "B", "B", "B", "Au", "Au", "Au", "Au", "Au", "Au", "Au", "Au", "Au", "Au", "Au", "Au", "Au", "Au", "Au", "Au", "Au", "Au", "Au", "Au", "Au", "Au", "Au", "Au", "Au", "Au", "Au", "Au", "Au", "Au", "Au", "Au"], "positions_angstrom": [[-1.672, -6.628, 5.5], [-1.672, -2.593, 5.5], [-1.672, -10.663, 5.5], [-4.396, -5.475, 5.5], [-4.396, -1.441, 5.5], [-4.396, -9.51, 5.5], [-2.494, -4.648, 5.904], [-2.494, -0.614, 5.904], [-2.494, -8.683, 5.904], [-5.218, -7.455, 5.906], [-5.218, -3.42, 5.906], [-5.218, -11.49, 5.906], [-0.543, -5.476, 6.182], [-0.543, -1.441, 6.182], [-0.543, -9.51, 6.182], [-3.267, -6.627, 6.18], [-3.267, -2.593, 6.18], [-3.267, -10.662, 6.18], [-0.165, -6.604, 7.791], [-0.165, -2.57, 7.791], [-0.165, -10.639, 7.791], [-2.888, -5.5, 7.791], [-2.888, -1.465, 7.791], [-2.888, -9.535, 7.791], [-0.932, -4.644, 8.297], [-0.932, -0.609, 8.297], [-0.932, -8.679, 8.297], [-3.655, -7.46, 8.296], [-3.655, -3.425, 8.296], [-3.655, -11.495, 8.296], [-4.43, -5.498, 8.753], [-4.43, -1.463, 8.753], [-4.43, -9.532, 8.753], [-1.707, -6.607, 8.753], [-1.707, -2.572, 8.753], [-1.707, -10.642, 8.753], [-4.098, -6.598, 10.23], [-4.098, -2.565, 10.225], [-4.097, -10.635, 10.226], [-1.375, -5.506, 10.231], [-1.374, -1.47, 10.226], [-1.374, -9.54, 10.226], [-4.876, -4.642, 10.713], [-4.877, -0.61, 10.703], [-4.878, -8.679, 10.701], [-2.153, -7.463, 10.713], [-2.155, -3.425, 10.7], [-2.154, -11.494, 10.703], [-2.917, -5.496, 11.201], [-2.914, -1.468, 11.186], [-2.92, -9.54, 11.195], [-0.194, -6.609, 11.2], [-0.197, -2.565, 11.195], [-0.191, -10.637, 11.185], [-2.566, -6.614, 12.718], [-2.558, -2.566, 12.722], [-2.568, -10.647, 12.738], [-5.289, -5.49, 12.718], [-5.291, -1.458, 12.739], [-5.281, -9.539, 12.722], [-3.33, -4.635, 13.112], [-3.329, -0.595, 13.066], [-3.332, -8.672, 13.079], [-0.607, -7.47, 13.111], [-0.609, -3.433, 13.078], [-0.606, -11.51, 13.066], [-1.408, -5.494, 13.568], [-1.418, -1.466, 13.632], [-1.403, -9.543, 13.558], [-4.132, -6.611, 13.568], [-4.127, -2.562, 13.558], [-4.141, -10.639, 13.63], [-1.661, -8.979, 15.608], [-1.454, -6.018, 15.66], [-1.656, -3.121, 15.645], [-1.786, -12.332, 15.497], [-4.38, -8.978, 15.647], [-4.178, -6.084, 15.659], [-4.385, -3.122, 15.609], [-4.509, -11.87, 15.498], [-3.014, -10.639, 17.674], [-2.935, -7.576, 17.798], [-2.941, -4.525, 17.756], [-3.034, -1.506, 17.681], [-0.312, -10.593, 17.681], [-0.217, -7.574, 17.756], [-0.212, -4.522, 17.798], [-0.289, -1.46, 17.673], [-1.606, -9.076, 19.822], [-1.606, -6.049, 19.822], [-1.606, -3.023, 19.822], [-1.606, -12.102, 19.822], [-4.33, -9.076, 19.822], [-4.33, -6.049, 19.822], [-4.33, -3.023, 19.822], [-4.33, -12.102, 19.822], [-2.968, -10.589, 21.872], [-2.968, -7.562, 21.872], [-2.968, -4.536, 21.872], [-2.968, -1.51, 21.872], [-0.244, -10.589, 21.872], [-0.244, -7.562, 21.872], [-0.244, -4.536, 21.872], [-0.244, -1.51, 21.872]]}, "work_of_adhesion_is_capped": "The calculated work to part is larger than the metal's own work of cohesion, so the work of adhesion is the latter. The work to part is the interface's, and a margin of under about 0.1 J/m² doesn't settle which would break first.", "run_times": ["search of a film's placings with PET-MAD (104 atoms): 97 s on 16 vCPUs (AMD EPYC).", "r²SCAN+rVV10 relaxation of a slab, 5 runs (32 to 104 atoms): 31 to 281 s each on 16 vCPUs (AMD EPYC)."]}